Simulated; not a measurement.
{"formula": "CsOH", "space_group": "P2_1/m", "property": "refractive index and optical absorption", "method": {"name": "r²SCAN+rVV10 by independent particles, moved to HSE06's gap, without excitons, local fields, phonons or spin–orbit coupling", "program": "dft", "known_error": "In our tests on 54 crystals with direct gaps over 1.2 eV, it missed the refractive index measured below the gap by 3% on average, while Abbe numbers were about a quarter too high, and absorption near the edge was often only half the measured."}, "notes": ["The remaining notes are on the crystal's structure and ground state.", "The gap in r²SCAN+rVV10 is typically 20 to 30% too narrow, by our tests."], "caution": "The crystal's structure or ground state is in some doubt; see the notes after the results.", "structure": {"cell": {"a": 4.39, "b": 4.379, "c": 6.215, "beta": 106.75}, "sites": [["Cs", "2e", 0.1598, 0.25, 0.2857], ["O", "2e", 0.3527, 0.25, 0.7715], ["H", "2e", 0.4769, 0.25, 0.9271]], "relaxed_in": "r²SCAN+rVV10", "starting_structure": "a calculated one from the Alexandria database"}, "values": {"refractive_index_at_long_wavelengths": 1.64, "electronic_permittivity": 2.68, "refractive_index_at_589_nm": 1.66, "birefringence_at_long_wavelengths": 0.003, "birefringence_at_589_nm": 0.005, "abbe_number": 48, "onset_of_direct_absorption_at_1_per_μm_eV": 5.37, "onset_above_band_gap_eV": 0.25, "onset_of_direct_absorption_at_10_per_μm_eV": 6.19, "direct_absorption_at_589_nm_per_μm": 0, "efficiency_of_an_ideal_solar_cell_0.5_μm_thick_by_direct_absorption_percent": 0.0}, "ground_state": {"method": "r²SCAN+rVV10", "program": "dft", "energy_above_hull_meV_per_atom": 24, "magnetic_order": "none"}, "notes_on_the_results": {"notes": ["Every transition is moved up by 1.02 eV, which makes the least direct gap 5.28 eV, as in HSE06. The band gap in HSE06 is 5.11 eV, and without phonons nothing is absorbed between the two.", "The transition across r²SCAN+rVV10's least direct gap, at Γ, is allowed: its Kane energy 2|p|²/m is 1.50 eV, as a mean over polarisations. That is summed over the 2 transitions within about 0.03 eV of the lowest.", "Some polarisation reaches 1 per μm at 5.29 eV, and at 6.16 eV all of them do, a spread of 0.87 eV. The first polarisation lies along b and the last at 31° from c, 90° apart.", "Up to 12 eV, the mean ε₂, smoothed by 0.1 eV, has peaks of 1.4 at 6.7 eV, 1.4 at 8.0 eV and 2.9 at 10.4 eV.", "The onsets share the error of HSE06's gap. In our tests on crystals other than halides to which it gave 4 to 6 eV, HSE06 missed 14 measured band gaps by 0.4 eV on average, nearly always too narrow, and 28 edges of absorption by as much, either way.", "The remaining notes are on the crystal's structure and ground state.", "The crystal lies 24 meV per atom above another structure of this formula, one from the Materials Project in space group Cmc2_1."]}, "run_times": {"this_property": ["HSE06 single point with band energies (6 atoms, 48 k-points, bands at 4 k-points): 5 s on 16 vCPUs (Intel Xeon).", "r²SCAN+rVV10 single point with independent-particle optics (6 atoms, 160 k-points, 80-point k-mesh for the optics, 39 bands, k·p interpolation between the k-points): 11 s on 4 vCPUs (Intel Xeon).", "r²SCAN+rVV10 single point with independent-particle optics (6 atoms, 160 k-points, 1 k-point for the optics, 13 empty bands): 8 s on 4 vCPUs (Intel Xeon).", "Together these used 2.6 vCPU-minutes."]}}